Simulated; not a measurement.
{"formula": "Ti5Ta2Mo5", "space_group": "C2/m", "property": "Bader charges", "method": {"name": "r²SCAN, with Bader's analysis of the density", "program": "our DFT code", "known_error": "In our tests on over 100 crystals, our DFT code's and VASP's mean charges of an element differed by 0.01 e in the median, and by about 0.3 e at most, in perchlorates, where our DFT code's match a calculation with all the electrons."}, "notes": ["Sites are numbered by element in the order of the structure's list, and are given only where an element's atoms differ by 0.05 e or more.", "A Bader charge is not an oxidation state: in a salt it's usually smaller, and in an alloy it also counts how the atoms share the space.", "Our own script averages the atoms' charges, and gives any maximum of the density on a bond between two like atoms of a non-metal or metalloid to those atoms.", "Electrons between the atoms, as in an electride, count as an atom's unless the density has a maximum there.", "The values leave out spin–orbit coupling."], "structure": {"cell": {"a": 13.27, "b": 3.183, "c": 10.293, "beta": 115.31}, "sites": [["Ti", "2a", 0, 0, 0], ["Ti", "4i", 0.0857, 0, 0.7513], ["Ti", "4i", 0.1587, 0, 0.5093], ["Ta", "4i", 0.4055, 0, 0.7474], ["Mo", "2d", 0, 0.5, 0.5], ["Mo", "4i", 0.2486, 0, 0.2419], ["Mo", "4i", 0.3284, 0, 0.9962]], "relaxed_in": "r²SCAN", "starting_structure": "a calculated one from the Alexandria database"}, "values": {"mean_charges_e": {"Ti": 1.03, "Ta": -0.46, "Mo": -0.85}, "charges_of_unlike_sites_e": {"Ti1": 1.06, "Ti2": 1.07, "Ti3": 0.98, "Mo1": -1.34, "Mo2": -0.84, "Mo3": -0.61}, "mean_basin_volumes_Å3": {"Ti": 11.2, "Ta": 20.9, "Mo": 19.7}}, "ground_state": {"method": "r²SCAN", "program": "our DFT code", "energy_above_hull_meV_per_atom": 78, "magnetic_order": "none"}, "run_times": {"this_property": ["Our DFT code, r²SCAN single point with Bader charges (12 atoms, 480 k-points): 42 s on 16 vCPUs (Intel Xeon)."]}}